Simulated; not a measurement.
{"formula": "ErMg", "space_group": "Pm-3m", "property": "Bader charges", "method": {"name": "r²SCAN, with Bader's analysis of the density", "program": "our DFT code", "known_error": "In our tests on ten compounds of lanthanides with 4f in the core, our DFT code's charge on the lanthanide was 0.03 to 0.08 e higher than VASP's, and no other element's differed by more."}, "notes": ["A Bader charge is not an oxidation state: in a salt it's usually smaller, and in an alloy it also counts how the atoms share the space.", "Our own script averages the atoms' charges, and gives any maximum of the density on a bond between two like atoms of a non-metal or metalloid to those atoms.", "Electrons between the atoms, as in an electride, count as an atom's unless the density has a maximum there.", "The remaining notes are on the crystal's structure and ground state.", "Er is calculated as trivalent, with its 4f electrons held in the core, so their moment and levels are left out. Its PAW file is pslibrary's, regenerated with an added f projector that was set by agreement with VASP."], "caution": "The crystal's structure or ground state is in some doubt; see the notes after the results.", "structure": {"cell": {"a": 3.762}, "sites": [["Er", "1a", 0, 0, 0], ["Mg", "1b", 0.5, 0.5, 0.5]], "relaxed_in": "r²SCAN", "starting_structure": "a measured one from the Crystallography Open Database"}, "values": {"mean_charges_e": {"Er": 0.68, "Mg": -0.68}, "mean_basin_volumes_Å3": {"Er": 26.1, "Mg": 27.1}}, "ground_state": {"method": "r²SCAN", "program": "our DFT code", "energy_above_hull_meV_per_atom": 0, "magnetic_order_without_4f_moments": "none"}, "notes_on_the_results": {"notes": ["The remaining notes are on the crystal's structure and ground state.", "Learned potentials relaxed some other structures of this formula and put them higher, and DFT didn't calculate them, so one may still be lower."]}, "run_times": {"this_property": ["Our DFT code, r²SCAN single point with Bader charges (2 atoms, 4,000 k-points): 6 s on 4 vCPUs (AMD EPYC)."]}}